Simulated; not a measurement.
{"formula": "PdPt8Al2", "space_group": "C2/m", "property": "plasma frequency and Fermi velocity", "method": {"name": "r²SCAN", "program": "The DFT code and BoltzTraP2 26.3.1", "known_error": "In our tests on 28 metals, its plasma frequencies missed the measured ones by 13% in the median and were mostly too high, most of all in the magnets Fe and FeSn, at 1.7 and 2.6 times the measured."}, "notes": ["BoltzTraP2 interpolated the bands from 7676 irreducible k-points. The sums over the Fermi surface are at 300 K, without spin–orbit coupling. The plasma frequency is Drude's, unscreened. All electrons are taken to have one mean free path λ, which isn't calculated. Correlations that make electrons heavier are left out."], "structure": {"cell": {"a": 14.003, "b": 3.918, "c": 6.266, "beta": 107.26}, "sites": [["Pd", "2a", 0, 0, 0], ["Pt", "4i", 0.1002, 0, 0.4659], ["Pt", "4i", 0.1799, 0, 0.9246], ["Pt", "4i", 0.3501, 0, 0.7823], ["Pt", "4i", 0.4524, 0, 0.2734], ["Al", "4i", 0.2768, 0, 0.3463]], "relaxed_in": "r²SCAN", "starting_structure": "a calculated one from the Alexandria database"}, "values": {"plasma_frequency_eV": 3.62, "rms_fermi_velocity_1e5_m_per_s": 3.36, "resistivity_times_mean_free_path_1e-16_ohm_m2": 14.6, "lowest_plasma_frequency_eV": 3.2, "highest_plasma_frequency_eV": 3.82, "resistivity_times_mean_free_path_along_best_axis_1e-16_ohm_m2": 12.4, "resistivity_times_mean_free_path_along_worst_axis_1e-16_ohm_m2": 18.8}, "ground_state": {"method": "r²SCAN", "program": "dft", "energy_above_hull_meV_per_atom": 40, "magnetic_order": "none"}, "notes_on_the_results": {"notes": ["The plasma frequency is 3.82 eV along b, 3.80 at 11° from c and 3.20 at 11° from the normal to the bc plane, with a root mean square of 3.62. On their own k-mesh, these sums have 0.66 states per eV and atom at the Fermi level.", "The resistivity times λ is 12.4 × 10⁻¹⁶ Ω m² along b, 14.1 at 16° from c and 18.8 at 16° from the normal to the bc plane, with a harmonic mean of 14.6."]}, "run_times": {"this_property": ["r²SCAN single point with band energies, 17 runs (11 atoms, 336 k-points): from 9 s (bands at 128 k-points) to 33 s (bands at 1,097 k-points) on 16 vCPUs, summing to 6.2 min.", "BoltzTraP2, band interpolation and Boltzmann transport, 4 runs (11 atoms, 7 bands): from 4 s (128 irreducible k-points) to 42 s (2,799 irreducible k-points) on 4 vCPUs (AMD EPYC), summing to 62 s.", "BoltzTraP2, band interpolation and Boltzmann transport (11 atoms, 7 bands, 7,676 irreducible k-points): 2.3 min on 32 vCPUs (Intel Xeon).", "Together these used 3.0 vCPU-hours."]}}